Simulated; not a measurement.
{"formula": "Sc6ZnSb2", "space_group": "P-62m", "property": "electric field gradients and quadrupole couplings", "method": {"name": "r²SCAN", "program": "dft", "known_error": "In our tests on 74 crystals, none a known magnet or with a U, 83 quadrupole couplings lay typically 10% from the measured ones, but small ones can be far off, and in four salts with nearly degenerate d orbitals Fe's Mössbauer splittings were mostly 1.6 to 3 times too large."}, "notes": ["The gradients are for atoms at rest. Vzz is the tensor's principal value of largest size. A coupling is the size of eQVzz/h, for the isotope's tabulated quadrupole moment Q (Stone, IAEA, INDC(NDS)-0833, 2021). A site's number counts its element's sites in the structure's order.", "Spin–orbit coupling is left out, which can move the gradients at and beside Sb. In our tests it moved some heavy elements' by next to nothing, and Bi's in Bi₂Se₃ by over half.", "The gradients are those of the magnetic state, whose order, uneven filling of the orbitals or slight distortion can give a site a gradient or an asymmetry that the structure's symmetry forbids. Where it makes a site's atoms differ, the largest is given. An NQR line leaves out the hyperfine field of that order, which would split it.", "The remaining notes are on the crystal's structure and ground state.", "r²SCAN can give a metal moments that are too large, or that the real one lacks, and can choose the wrong order."], "caution": "Some of these results are doubtful; see the notes after them.", "values": {"sites": {"Sc1": {"Vzz_1e21_V_per_m2": -1.99, "asymmetry": 0.58, "isotope": "45Sc", "quadrupole_coupling_size_MHz": 10.6, "highest_NQR_line_MHz": 2.19}, "Sc2": {"Vzz_1e21_V_per_m2": 1.45, "asymmetry": 0.97, "isotope": "45Sc", "quadrupole_coupling_size_MHz": 7.71, "highest_NQR_line_MHz": 1.49}, "Zn": {"Vzz_1e21_V_per_m2": -2.52, "asymmetry": 0.0, "isotope": "67Zn", "quadrupole_coupling_size_MHz": 7.45, "highest_NQR_line_MHz": 2.23}, "Sb": {"Vzz_1e21_V_per_m2": 1.22, "asymmetry": 0.0, "Vzz_axis": "along c", "isotope": "121Sb", "quadrupole_coupling_size_MHz": 16.0, "highest_NQR_line_MHz": 4.81}}}, "structure": {"cell": {"a": 7.624, "c": 4.086}, "sites": [["Sc", "3f", 0.4059, 0, 0], ["Sc", "3g", 0.7598, 0, 0.5], ["Zn", "1a", 0, 0, 0], ["Sb", "2d", "1/3", "2/3", 0.5]], "relaxed_in": "r²SCAN", "starting_structure": "a calculated one from the Alexandria database"}, "ground_state": {"method": "r²SCAN", "program": "dft", "energy_above_hull_meV_per_atom": 22, "magnetic_order": "ferromagnetic"}, "notes_on_the_results": {"notes": ["By Löwdin's projections, Sb's p orbital along the axis of Vzz holds 1.38 electrons, and the two across it 1.39 each on average. These counts move charge from anions to cations, so they compare only between sites with like neighbours, and to about 0.03 electron. In our tests an imbalance of under 0.2 electron followed the gradient poorly.", "At Sc1, Sc2 and Zn, a coarser mesh of k-points may change the gradient by up to a quarter, or by 0.04 × 10²¹ V/m² where it is small.", "Where the asymmetry is near 1, Vzz's sign and axis say little."]}, "run_times": {"this_property": ["r²SCAN single point with electric field gradients, 2 runs (9 atoms, spin-polarised): 98 s (1,296 k-points) and 2.7 min (2,420 k-points) on 16 vCPUs (AMD EPYC).", "r²SCAN single point (9 atoms, 576 k-points, spin-polarised): 4.0 min on 4 vCPUs (AMD EPYC).", "Together these used 85 vCPU-minutes."]}}